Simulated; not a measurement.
{"formula": "Fe2Ni7", "space_group": "P-31m", "property": "optical response and colour of a metal", "method": {"name": "r²SCAN", "program": "dft", "known_error": "In our tests on 21 metals, its reflectance near 633 nm missed the measured one by 4 percentage points in the median, but by 19 to 28 in copper, TiN and AuAl₂, and in an earlier test by 38 in VN."}, "notes": ["The spectrum is that of independent particles, without local fields or spin–orbit coupling. The free electrons' damping isn't calculated, but taken as 0.1 eV. The transitions between bands are smeared by 0.1 eV, and their lifetimes, which would smooth peaks and dips, are left out.", "A reflectance is a flat surface's at normal incidence, and the colour is that of its mirror reflection in daylight. They and ε are means over polarisations. The film is free-standing and has that mean ε, and the sunlight is AM1.5G. The sphere is far smaller than the wavelength, and a value for a range is a mean over photon energy.", "These are the figures of the magnetic order that is given, and can change much with that order. The plasma energy and colour can be far off if the moments are false.", "The lowest plasmon is taken as the first energy at which ε₁ rises through zero with an ε₂ under 2, or under 5 if that zero is sharp. The strongest peak of energy loss can lie far higher. Over 8 eV ε₁ often grazes zero, so the plasmon can be many eV wide, and another zero could have counted. Its energy hasn't been tested against measurement.", "The remaining notes are on the crystal's structure and ground state.", "r²SCAN puts the magnetic metals Cr, Fe and Co too low in energy beside many of their compounds, so one that has been made can seem unstable, most of all where that element is among its competing phases.", "r²SCAN can give a metal moments that are too large, or that the real one lacks, and can choose the wrong order."], "structure": {"cell": {"a": 4.307, "c": 6.06}, "sites": [["Fe", "2c", "1/3", "2/3", 0], ["Ni", "1a", 0, 0, 0], ["Ni", "6k", 0.3368, 0, 0.332]], "relaxed_in": "r²SCAN", "starting_structure": "a calculated one from the Alexandria database"}, "values": {"unscreened_plasma_energy_of_free_electrons_eV": 6.23, "least_unscreened_plasma_energy_over_polarisations_eV": 5.95, "polarisation_of_plasmon_and_onset": "none, as they are those of the mean ε", "lowest_plasmon_eV": 11.74, "interband_onset_eV": null, "reflectance_percent": {"450 nm": 64, "550 nm": 66, "633 nm": 67, "650 nm": 68}, "permittivity_at_633_nm": {"ε1": -11, "ε2": 24}, "interband_ε2": {"0.5 eV": 77, "0.75 eV": 44, "1 eV": 34, "1.25 eV": 29, "1.5 eV": 30, "2 eV": 23, "3 eV": 13, "5 eV": 5.0}, "plasmonic_quality_−ε1/ε2_at_633_nm": 0.47, "colour_CIELAB": {"L*": 85, "a*": 0, "b*": 1, "C*": 1}, "sunlight_absorbed_by_an_opaque_piece_percent": 30, "daylight_through_a_10_nm_film_percent": 18, "width_of_hyperbolic_range_eV": 0.0, "absorption_of_a_small_sphere_in_water_um2_per_um3": {"400 to 700 nm": 13, "700 to 1350 nm": 3.8}, "mean_interband_ε2_from_800_to_2500_nm": 38}, "ground_state": {"method": "r²SCAN", "program": "dft", "energy_above_hull_meV_per_atom": 79, "magnetic_order": "ferromagnetic"}, "notes_on_the_results": {"notes": ["The free electrons' plasma energy is 6.23 eV (6.4 across c and 5.9 along c). With the transitions between bands, the lowest plasmon lies at 11.74 eV, where the mean ε₁ rises through zero and ε₂, with the free electrons' part, is 1.8.", "The mean ε₂ of the transitions between bands is already over 1 at 0.3 eV, the lowest energy that is looked at, so no onset is given. A clear window, in which it stays under 1 just above the plasmon, is looked for only where the plasmon lies under 5 eV.", "The absorption of a small sphere of it in water has no strong, clear peak between 0.5 and 5 eV, but rises to 100 μm² per μm³ by 5 eV. The sphere's plasmon needs ε₁ near −3.5 and a small ε₂."]}, "run_times": {"this_property": ["r²SCAN single point with independent-particle optics (9 atoms, 1,152 k-points, 78 empty bands, spin-polarised): 13 min on 16 vCPUs (AMD EPYC)."]}}